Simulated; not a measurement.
{"formula": "Sb2AsSe2", "space_group": "C2/m", "property": "effective masses", "method": {"name": "r²SCAN+rVV10 without spin–orbit coupling or phonons, as the bare bands' conductivity masses, averaged over each edge's carriers at 300 K", "program": "The DFT code and BoltzTraP2 26.3.1"}, "notes": ["A carrier's mass is the harmonic mean over directions.", "The distance to the next band is the least at one k-point, among the states within 0.1 eV of the edge.", "Spin–orbit coupling on its heavy atoms can change the masses markedly.", "Coordinates of k are in the reciprocal axes of the conventional cell.", "The remaining notes are on the crystal's structure and ground state.", "The ground state's two gaps alone don't show whether spin–orbit coupling has inverted the bands."], "caution": "Some of these results are doubtful; see the notes after them.", "structure": {"cell": {"a": 11.144, "b": 4.035, "c": 12.978, "beta": 114.29}, "sites": [["Sb", "4i", 0.0875, 0, 0.3982], ["Sb", "4i", 0.288, 0, 0.837], ["As", "4i", 0.1145, 0, 0.0117], ["Se", "4i", 0.328, 0, 0.4207], ["Se", "4i", 0.4805, 0, 0.77]], "relaxed_in": "r²SCAN+rVV10", "starting_structure": "a calculated one, made by putting other elements into a structure from the Materials Project or the Crystallography Open Database and relaxing it with the learned potential PET-OMat"}, "values": {"electron_mass_mₑ": 0.19, "electron_masses_by_direction_mₑ": {"at 6° from a": 0.07, "at 6° from the normal to the ab plane": 0.97, "along b": 1.1}, "electron_mass_within_layers_mₑ": 0.97, "electron_density_of_states_mass_mₑ": 0.4, "effective_density_of_conduction_states_at_300_K_per_cm3": 6.3e+18, "conduction_bottom_at": "zone-boundary point k = (1, 0, −0.5)", "distance_to_the_next_conduction_band_eV": 0.68, "hole_mass_mₑ": 0.37, "hole_masses_by_direction_mₑ": {"at 33° from the normal to the ab plane": 0.23, "at 33° from a": 0.44, "along b": 0.68}, "hole_mass_within_layers_mₑ": 0.38, "hole_density_of_states_mass_mₑ": 0.5, "effective_density_of_valence_states_at_300_K_per_cm3": 9e+18, "valence_top_at": "zone-boundary point k = (1, 0, 0)", "distance_to_the_next_valence_band_eV": 0.35}, "ground_state": {"method": "r²SCAN+rVV10", "program": "dft", "energy_above_hull_meV_per_atom": 0, "magnetic_order": "none"}, "notes_on_the_results": {"notes": ["The gap of these bands, 0.11 eV, is well under HSE06's with spin–orbit coupling, 0.29, so a light band's mass is probably too light.", "The remaining notes are on the crystal's structure and ground state.", "In r²SCAN+rVV10, a gap as narrow as this crystal's is often half the real one, or less."], "on_the_method": {"known_error": "These bands' gap is far from HSE06's, which our tests don't cover, and a light band's mass can then be off by a factor of two or more."}}, "run_times": {"this_property": ["r²SCAN+rVV10 single point with band energies, 6 runs (10 atoms, 108 k-points): from 7 s (bands at 58 k-points) to 21 s (bands at 320 k-points) on 16 vCPUs (AMD EPYC), summing to 87 s.", "r²SCAN+rVV10 single point with band energies (10 atoms, 108 k-points, bands at 1 k-point): 12 s on 4 vCPUs (AMD EPYC).", "BoltzTraP2, band interpolation and Boltzmann transport (10 atoms, 4 bands, 619 irreducible k-points): 18 s on 4 vCPUs (AMD EPYC).", "Together these used 25 vCPU-minutes."]}}